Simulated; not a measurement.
{"formula": "Y2AuGa7", "space_group": "P4mm", "property": "optical response and colour of a metal", "method": {"name": "r²SCAN", "program": "dft", "known_error": "In our tests on 21 metals, its reflectance near 633 nm missed the measured one by 4 percentage points in the median, but by 19 to 28 in copper, TiN and AuAl₂, and in an earlier test by 38 in VN."}, "notes": ["The spectrum is that of independent particles, without local fields or spin–orbit coupling. The free electrons' damping isn't calculated, but taken as 0.1 eV. The transitions between bands are smeared by 0.1 eV, and their lifetimes, which would smooth peaks and dips, are left out.", "A reflectance is a flat surface's at normal incidence, and the colour is that of its mirror reflection in daylight. They and ε are means over polarisations. The film is free-standing and has that mean ε, and the sunlight is AM1.5G. The sphere is far smaller than the wavelength, and a value for a range is a mean over photon energy.", "The lowest plasmon is taken as the first energy at which ε₁ rises through zero with an ε₂ under 2, or under 5 if that zero is sharp. The strongest peak of energy loss can lie far higher. Over 8 eV ε₁ often grazes zero, so the plasmon can be many eV wide, and another zero could have counted. Its energy hasn't been tested against measurement."], "values": {"unscreened_plasma_energy_of_free_electrons_eV": 3.2, "least_unscreened_plasma_energy_over_polarisations_eV": 1.75, "polarisation_of_plasmon_and_onset": "across c", "lowest_plasmon_eV": 13.76, "interband_onset_eV": null, "reflectance_percent": {"450 nm": 60, "550 nm": 63, "633 nm": 66, "650 nm": 66}, "permittivity_at_633_nm": {"ε1": -8.3, "ε2": 31}, "interband_ε2": {"0.5 eV": 127, "0.75 eV": 68, "1 eV": 54, "1.25 eV": 49, "1.5 eV": 39, "2 eV": 30, "3 eV": 19, "5 eV": 7.2}, "plasmonic_quality_−ε1/ε2_at_633_nm": 0.27, "colour_CIELAB": {"L*": 84, "a*": 1, "b*": 2, "C*": 2}, "sunlight_absorbed_by_an_opaque_piece_percent": 34, "daylight_through_a_10_nm_film_percent": 16, "width_of_hyperbolic_range_eV": 0.0, "absorption_of_a_small_sphere_in_water_um2_per_um3": {"400 to 700 nm": 11, "700 to 1350 nm": 3.3}, "mean_interband_ε2_from_800_to_2500_nm": 62}, "structure": {"cell": {"a": 4.234, "c": 10.689}, "sites": [["Y", "1a", 0, 0, 0], ["Y", "1b", 0.5, 0.5, 0.5058], ["Au", "1a", 0, 0, 0.3856], ["Ga", "1a", 0, 0, 0.6147], ["Ga", "1b", 0.5, 0.5, 0.109], ["Ga", "1b", 0.5, 0.5, 0.8852], ["Ga", "2c", 0.5, 0, 0.2481], ["Ga", "2c", 0.5, 0, 0.7512]], "relaxed_in": "r²SCAN", "starting_structure": "a guess, made by putting other elements into another crystal's structure, and relaxing or resizing it with learned potentials"}, "ground_state": {"method": "r²SCAN", "program": "dft", "energy_above_hull_meV_per_atom": 42, "magnetic_order": "none"}, "notes_on_the_results": {"notes": ["The free electrons' plasma energy is 3.20 eV (3.7 across c and 1.8 along c). The plasmon is given for light polarised across c, where the crystal conducts best. With the transitions between bands, the lowest plasmon lies at 13.76 eV, where that polarisation's ε₁ rises through zero and ε₂, with the free electrons' part, is 0.33.", "For light polarised across c, the ε₂ of the transitions between bands is already over 1 at 0.3 eV, the lowest energy that is looked at, so no onset is given. A clear window, in which it stays under 1 just above the plasmon, is looked for only where the plasmon lies under 5 eV.", "At 633 nm, depending on the polarisation, it reflects 67% across c and 62% along c, a contrast of 5 points.", "The absorption of a small sphere of it in water has no strong, clear peak between 0.5 and 5 eV, but rises to 68 μm² per μm³ by 5 eV. The sphere's plasmon needs ε₁ near −3.5 and a small ε₂.", "From 0.3 eV, the lowest energy that is looked at, to 1.56 eV, ε₁ is negative for one polarisation and positive for another. But to count as hyperbolic it has to be larger in size than ε₂ in both, and no such range is 0.05 eV wide. Within that stretch it comes nearest at 0.76 eV, where ε is −45 + 79i across c and 39 + 49i along c."]}, "run_times": {"this_property": ["r²SCAN single point with independent-particle optics (10 atoms, 300 k-points, 75-point k-mesh for the optics, 133 bands, k·p interpolation between the k-points): 84 s on 4 vCPUs (AMD EPYC)."]}}